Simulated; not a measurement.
{"formula": "Ge2N3H", "space_group": "Cmc2_1", "property": "electric field gradients and quadrupole couplings", "method": {"name": "r²SCAN", "program": "dft", "known_error": "In our tests on 74 crystals, 83 quadrupole couplings of various elements lay typically 10% from the measured ones, and within 25% four times in five, though small ones can be far off."}, "notes": ["The gradients are for atoms at rest. Vzz is the tensor's principal value of largest size. A coupling is the size of eQVzz/h, for the isotope's tabulated quadrupole moment Q (Stone, IAEA, INDC(NDS)-0833, 2021). A site's number counts its element's sites in the structure's order.", "Our tests had no ²H, and no ¹⁴N in a molecule. Where water or a CH₃, NH₃ or NH₄ group turns, a measured coupling is an average, and can be far smaller.", "The remaining notes are on the crystal's structure and ground state.", "The gap in r²SCAN is typically 20 to 30% too narrow, by our tests."], "values": {"sites": {"Ge": {"Vzz_1e21_V_per_m2": -3.61, "asymmetry": 0.52, "isotope": "73Ge", "quadrupole_coupling_size_MHz": 17.1, "highest_NQR_line_MHz": 2.79}, "N1": {"Vzz_1e21_V_per_m2": -7.43, "asymmetry": 0.0, "Vzz_axis": "at 82° to the line to its nearest atom, an H", "isotope": "14N", "quadrupole_coupling_size_MHz": 3.67, "highest_NQR_line_MHz": 2.76}, "N2": {"Vzz_1e21_V_per_m2": -7.29, "asymmetry": 0.01, "Vzz_axis": "at 83° to its shortest bond (to Ge)", "isotope": "14N", "quadrupole_coupling_size_MHz": 3.6, "highest_NQR_line_MHz": 2.72}, "H": {"Vzz_1e21_V_per_m2": 3.5, "asymmetry": 0.16, "isotope": "2H", "quadrupole_coupling_size_MHz": 0.242, "highest_NQR_line_MHz": 0.191}}}, "structure": {"cell": {"a": 9.667, "b": 5.655, "c": 5.077}, "sites": [["Ge", "8b", 0.1719, 0.1648, 0], ["N", "4a", 0, 0.2836, 0.0678], ["N", "8b", 0.2021, 0.1286, 0.6462], ["H", "4a", 0, 0.3897, 0.23]], "relaxed_in": "r²SCAN", "starting_structure": "a calculated one, made by putting other elements into a structure from the Materials Project or the Crystallography Open Database and relaxing it with the learned potential PET-OMat"}, "ground_state": {"method": "r²SCAN", "program": "dft", "energy_above_hull_meV_per_atom": 0, "magnetic_order": "none"}, "notes_on_the_results": {"notes": ["By Löwdin's projections, N1's p orbital along the axis of Vzz holds 1.74 electrons, and the two across it 1.36 each on average; N2's p orbital along the axis of Vzz holds 1.72 electrons, and the two across it 1.37 each on average. These counts move charge from anions to cations, so they compare only between sites with like neighbours, and to about 0.03 electron. In our tests such counts followed large changes of a gradient, but not always those of about 10%."]}, "run_times": {"this_property": ["r²SCAN single point with electric field gradients (12 atoms, 256 k-points): 31 s on 4 vCPUs (Intel Xeon).", "r²SCAN single point (12 atoms, 256 k-points): 42 s on 4 vCPUs (Intel Xeon).", "Together these used 4.9 vCPU-minutes."]}}